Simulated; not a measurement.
{"formula": "La3Co7B2", "space_group": "C2/m", "property": "magnetocrystalline anisotropy and orbital moments", "method": {"name": "r²SCAN with spin–orbit coupling, in the projected form, by second variation, summed by tetrahedra, without the spins' canting", "program": "dft", "known_error": "On 20 ferromagnetic metals in our tests, given their measured structures and orders, it had the measured easy direction for 16 and the anisotropy constant within a factor of two for 10, but another order can reverse its sign. r²SCAN has no unique form for spins that can tilt. On 60 random magnets with small cells, in the DFT code but with smearing, older PAW data and coarser k-meshes, the spin–orbit part in its multicollinear form, which we trust less, differed from the projected form's by a median of 21%, and had the other sign for 6."}, "notes": ["The anisotropy field is 2K/M, the magnetic hardness is √(K/μ₀M²), and the bound on the energy product is for a coercivity as large as that field.", "The remaining notes are on the crystal's structure and ground state.", "r²SCAN puts the magnetic metals Cr, Fe and Co too low in energy beside many of their compounds, so one that has been made can seem unstable, most of all where that element is among its competing phases.", "r²SCAN can give a metal moments that are too large, or that the real one lacks, and can choose the wrong order."], "structure": {"cell": {"a": 9.286, "b": 5.143, "c": 7.898, "beta": 115.72}, "sites": [["La", "2a", 0, 0, 0], ["La", "4i", 0.1412, 0, 0.4364], ["Co", "2d", 0, 0.5, 0.5], ["Co", "4i", 0.4375, 0, 0.8089], ["Co", "8j", 0.1771, 0.2591, 0.8007], ["B", "4i", 0.3299, 0, 0.9897]], "relaxed_in": "r²SCAN", "starting_structure": "a guess, made by putting other elements into a known structure and scaling its cell"}, "values": {"anisotropy_constant_MJ_per_m3": 0.11, "anisotropy_energy_meV_per_magnetic_atom": 0.016, "easy_axis": "b", "hard_axis": "[1 0 −3]", "direction_is_clear_of_the_k_point_error": true, "anisotropy_field_T": 1.1, "magnetic_hardness_parameter": 1.56, "bound_on_the_energy_product_kJ_per_m3": 11, "spin_magnetisation_T": 0.24, "orbital_moments_μB": {"spins along b": {"La1": -0.008, "La2": -0.008, "Co1": 0.075, "Co3": 0.058, "Co2": 0.037}, "spins along [1 0 0.83]": {"La1": 0.003, "La2": -0.005, "Co1": 0.076, "Co3": 0.056, "Co2": 0.048}}}, "ground_state": {"method": "r²SCAN", "program": "dft", "energy_above_hull_meV_per_atom": 119, "magnetic_order": "ferrimagnetic"}, "notes_on_the_results": {"notes": ["In the calculated order, spins are parallel out to 2.55 Å, and opposed in all of the Co2–Co3 pairs at 2.57 Å and in none of the Co3–Co3 pairs at 2.67 Å. An element's sites are numbered as they come in the structure. The real crystal's pattern can be another.", "Spin–orbit coupling is added to the collinear state by second variation. In r²SCAN the spin moments within atomic spheres are La2 −0.10, Co1 1.69, Co3 1.06, Co2 −0.93 μB.", "The easiest direction is b. Spins along [1 0 0.83] cost 0.0163 meV per magnetic atom more, and along [1 0 −3], the hardest, 0.1211. The barrier between the first two is K = 0.108 MJ/m³, to within about 0.035 from the k-points and how they are summed.", "In meV per magnetic atom, the energy along [1 0 0.83] less that along b is made of +0.0137 from spin–orbit coupling in second variation with smearing, −0.0007 from removing the smearing and +0.0033 from the dipolar fields between the atoms (without a sample's shape). Half the change in each element's spin–orbit energy is La +0.0208, Co −0.0080, B +0.0000. That splits what two elements cause together equally between them, and would add up to the first part if second order were exact.", "Orbital moments are means over a site's atoms, projected on orthogonalised (Löwdin) atomic orbitals, in second variation, and positive where parallel to the atom's spin.", "The dipolar part is summed over the spin density of the run without spin–orbit coupling. It leaves out each atom's field on itself, taking an atom to be all the points that lie nearest to it. With touching spheres as the atoms, it would be +0.0026 meV per magnetic atom, in place of +0.0033.", "In its projected form, r²SCAN sees the spin density only along the direction that is being tested, so a tilt of the spins away from that direction has no exchange field. Symmetry lets the spins cant when they lie along some of these directions. The projected form leaves out the energy of that canting, which can exceed the whole anisotropy, and reverse its sign.", "The finest k-mesh has 1,920 points. The directions' energies are summed on it by tetrahedra, which have no smearing but converge more slowly with the k-mesh. The density, the spin and orbital moments and the elements' shares have a Gaussian smearing of 0.1 eV. The PAW data and the cutoff, of 561 eV, are the defaults of the DFT code.", "The anisotropy is for 0 K, and includes the dipolar energy. We haven't tested the orbital moments against measurements. The anisotropy belongs to the distorted crystal, and can be quite different in space group R-3m, with which the relaxation began.", "The remaining notes are on the crystal's structure and ground state.", "The crystal's relaxation began in space group R-3m with 12 atoms in the primitive cell, and didn't keep that symmetry."]}, "run_times": {"this_property": ["r²SCAN single point (12 atoms, 240 k-points, spin-polarised): 90 s on 8 vCPUs (Intel Xeon).", "NumPy and SciPy, dipolar sum over the spin density: 11 s on 8 vCPUs (Intel Xeon).", "r²SCAN single point with force-theorem magnetic anisotropy, continued from the converged state (12 atoms, 240 k-points, 1,920-point k-mesh for the non-self-consistent bands, spin-polarised): 17 min on 8 vCPUs (Intel Xeon).", "Together these used 2.4 vCPU-hours."]}}